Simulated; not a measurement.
{"formula": "La2FeAgC", "space_group": "P4/mmm", "property": "altermagnetism and spin splitting", "method": {"name": "r²SCAN", "program": "dft", "known_error": "Its classing of a given order agreed with a second analysis for all 137 antiferromagnets in our tests, so it is as sure as the calculated order and structure."}, "notes": ["In the calculated order, spins are opposed in all of the Fe–Fe pairs at 3.78 Å and in none at 5.39 Å. The real crystal's pattern can be another.", "The remaining notes are on the crystal's structure and ground state.", "r²SCAN puts the magnetic metals Cr, Fe and Co too low in energy beside many of their compounds, so one that has been made can seem unstable, most of all where that element is among its competing phases.", "r²SCAN can give a metal moments that are too large, or that the real one lacks, and can choose the wrong order."], "structure": {"cell": {"a": 5.385, "c": 3.777}, "sites": [["La", "2e", 0, 0.5, 0.5], ["Fe", "1a", 0, 0, 0], ["Ag", "1c", 0.5, 0.5, 0], ["C", "1b", 0, 0, 0.5]], "relaxed_in": "r²SCAN", "starting_structure": "a calculated one from the Open Quantum Materials Database"}, "values": {"is_altermagnet": false, "largest_spin_moment_within_a_sphere_μB": 2.11}, "ground_state": {"method": "r²SCAN", "program": "dft", "energy_above_hull_meV_per_atom": 22, "magnetic_order": "antiferromagnetic"}, "notes_on_the_results": {"notes": ["It isn't an altermagnet, since a translation takes one spin's atoms to the other's, which makes the two spins' bands the same at every k-point. None of the orders that were searched is one."]}}